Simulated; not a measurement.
{"property": "binding of a point defect to a dislocation", "host": "GaP", "host_structure": "zinc-blende", "dislocation": "perfect 60° dislocation", "burgers_vector": "1/2⟨110⟩, 3.86 Å long", "line": "⟨110⟩", "glide_plane": "{111}", "core": "P core", "form": "glide set, with a 5/7 ring and a single period (rings as seen along the line)", "defect": "N in place of P", "series": ["Substitutes for P, and its vacancy, at the perfect 60° dislocation (P core) in GaP, by defect", "N in place of P at the dislocations of GaP, by dislocation"], "definition": "The defect's energy in the perfect crystal less that at its best place found at the core, each over the same cell without it, so that a positive value means attraction. The defect is defined by the atoms added and removed, and may take any shape. The main value has the Fermi level at the middle of each method's own gap, and on each side the charge that HSE06 makes stable there, among those found. The cores' own bands keep their filling.", "cell": "A periodic cell of 576 atoms, 15.4 Å long along the line, has two straight dislocations of opposite sign. Each lies 19 Å from the nearest other, and the cell was strained to cancel its mean stress, except along the line. They were begun undissociated, and the cell is too small for widely split partials. The two cores are chemically unlike, and can carry opposite charges, which shifts each one's electrostatic potential. One dislocation takes the defect.", "method": "Plane-wave PAW DFT in our DFT code, at 0 K, with no vibrations or spin–orbit coupling. Every run has a cutoff of 330 eV (the middle of its fade, and below the program's default for many elements) and Gaussian smearing of 0.01 eV. r²SCAN relaxed the structures, at its own lattice. The values in HSE06 and a dielectric-dependent r²SCAN hybrid (10.7% exact exchange, which is 1/ε∞ in r²SCAN) are single points on those. Each supercell's energy follows our DFT code's search for lower electronic states, magnetic ones included. The reference is a perfect supercell of 576 atoms with the same length along the line. Forces are under 0.02 eV/Å, at the k-point (¼, ¼, ¼). Charged cells have Kumagai and Oba's correction, with r²SCAN's static permittivity (a mean of 11.4), and the two cells are aligned by the potential at the atoms farthest from the cores. A charge counts only where our own test finds its carriers bound to the defect, and not spread through the cell or along a core. A carrier that only a hybrid's own relaxation would trap is missed.", "search": "At the core the learned potential PET-MAD made 57 relaxations, from unlike sites and from random leaps. At each charge of the main search another learned potential relaxed 37 starts. DFT relaxed 26 structures: the lowest of those and some sites picked for their strain or bonding, and at other charges its own lowest and some with a bond opened. The perfect crystal was searched likewise, with 5 in DFT.", "known_errors": "This kind of calculation missed its small check against measurements. In Si, r²SCAN binds neutral O 44% and neutral B 90% more strongly than measured, and neutral Au 53% more weakly, though measurements average over sites. A weaker check of sites, mostly against images of nitride alloys, passed with 9 of 10: in eight cases in GaN, AlN and diamond (four from one experiment) r²SCAN puts the solute on the observed side of the core, as its size alone would, and in GaN it picks the dislocation that gathers more Al, but not the one that gathers more Mg. Binding energies in other hosts, and the charge levels, are unchecked. In 15 repeats, a cell with 1.8 times the atoms changed r²SCAN's binding by 0.025 eV (3%) on average, and by up to 0.08 eV (20%) for a charged dopant in GaAs. In 5, a longer line changed it by 0.016 eV (1%) on average. In 29 random cases, two searches from different seeds, one twice as wide and neither with exchanges of atoms, gave main values within 0.05 eV in 25. For a vacancy and an interstitial in SiC they differed by 0.6 and 0.7 eV (19 and 66%). In 6 cases the energy at some charge differed by over 0.1 eV, so the other charges and the levels are less sure. On 67 bindings in 14 semiconductors, r²SCAN in VASP differed by 0.024 eV (2%) on average, and at most by 0.18 eV (43%), for Cu in InP. That leaves out five in which VASP ended in another spin state, and those in which it gave no value. In 58 tests of r²SCAN, PBEsol and RPBE on small cells, these settings gave forces within 0.5% of those at 600 eV with the default cores.", "charge": {"at_the_core": 0, "in_the_perfect_crystal": 0}, "binding_energy_eV": {"r²SCAN": 1.06, "HSE06": 1.08, "dielectric-dependent r²SCAN hybrid": 1.11}, "agreement": "All find attraction. They span 0.05 eV, or 5% of their mean size.", "by_charge": {"+2": {"r²SCAN at the core": "4 Ga at 1.99–2.01 Å, 0.0 μB", "r²SCAN in the perfect crystal": "leaves holes in a band"}, "+1": {"r²SCAN at the core": "4 Ga at 1.98–2.05 Å, 1.0 μB", "r²SCAN in the perfect crystal": "not calculated"}, "0": {"r²SCAN at the core": "4 Ga at 1.98–2.04 Å, 0.0 μB", "r²SCAN in the perfect crystal": "4 Ga at 2.05–2.06 Å, 0.0 μB", "binding_eV": {"r²SCAN": 1.06, "HSE06": 1.08}}, "−1": {"r²SCAN at the core": "not calculated", "r²SCAN in the perfect crystal": "4 Ga at 2.04–2.05 Å, 1.0 μB"}, "−2": {"r²SCAN at the core": "changes the other dislocation's bonds, probably by passing carriers to it", "r²SCAN in the perfect crystal": "4 Ga at 2.04–2.05 Å, 0.0 μB, and metastable, as freeing carriers to a band gains 0.22 eV"}}, "charge_levels": {"about": "Transitions between the charges that count, in eV above the perfect crystal's valence edge, so with no shallow, hydrogen-like ones. HSE06 has only the charges that r²SCAN makes stable, or nearly so, in or near its gap, at the core or in the crystal. The core's are given only within the window in which the clean core stays neutral, as judged by the clean array's bands and by opening or forming a bond to trap two carriers, with like trials of one. Here it's narrowed by a deeper trap, which separate runs found by relaxing a guest's charged form without the guest.", "r²SCAN": {"crystal's_gap": 1.85, "in_the_perfect_crystal": "none found", "window": [0.46, 1.11], "at_the_core": "none found", "binding_eV_with_the_Fermi_level_at_the_window's_ends": [1.12, 1.06]}, "HSE06": {"crystal's_gap": 2.23, "in_the_perfect_crystal": "none found", "window": [0.76, 1.51], "at_the_core": {"+2/0": 0.79}, "binding_eV_with_the_Fermi_level_at_the_window's_ends": [1.15, 1.08]}}, "by_place": {"about": "r²SCAN's binding at each unlike place that it relaxed, with the charge 0 there and in the perfect crystal.", "columns": ["x from the core's middle (Å)", "y", "the clean site's volume (% over the crystal's)", "nearest atoms", "binding (eV)"], "rows": [[-0.7, -3.4, -7.8, "4 Ga at 1.98–2.04 Å", 1.06], [0.8, -0.6, 6.5, "1 P + 2 Ga at 1.70–1.96 Å", 0.77], [2.4, -3.4, -5.7, "4 Ga at 1.99–2.04 Å", 0.74], [-1.2, -0.4, -6.0, "1 P + 3 Ga at 1.85–2.09 Å", 0.1], [10.0, 9.5, 0.2, "4 Ga at 2.05–2.06 Å", -0.01, "between the dislocations"], [-2.0, 2.9, 9.1, "3 Ga at 1.92–1.93 Å", -0.56]]}, "structures_in_r²SCAN": {"about": "Of the main states. Atoms are given in Å from the guest, with z along the line, and at the core y normal to {111}. The crystal's nearest neighbours are 2.36 Å apart. A Löwdin charge depends on its basis, and suits only a comparison of the two places.", "clean_core": {"period_ang": 3.86, "in_7.71_ang_of_line": {"rings_of_3_4_5_or_7_atoms": {"5": 2, "7": 6}, "atoms_without_their_four_usual_neighbours": {"P bonded to 2 Ga and 1 P": 2, "P bonded to 3 Ga and 1 P": 2}}, "shortest_and_longest_bonds_ang": {"Ga–P": [2.29, 2.52], "P–P": [2.21, 2.21]}, "least_and_greatest_bond_angle_deg": [85, 137]}, "at_the_core": {"ang_from_the_core's_middle": 3.5, "side": "the extra half-plane's (compressed)", "clean_site's_Voronoi_volume_percent_over_the_crystal's": -7.8, "clean_site's_neighbours": {"Ga": 4}, "electron's_potential_energy_at_the_clean_site_over_the_far_atoms'_eV": 0.48, "nearest_atoms": "4 Ga at 1.98–2.04 Å", "ang_off_its_site": 0.06, "host_atoms_that_moved_over_0.3_bonds": 0, "Lowdin_charge_e": -0.74, "moment_added_to_the_cell_muB": 0.0, "atoms": ["N 0.00 0.00 0.00", "Ga 0.00 -1.98 -0.06", "Ga -0.89 0.74 -1.61", "Ga 1.83 0.77 -0.22", "Ga -0.82 0.72 1.73", "P -0.38 3.05 -1.47", "P 1.52 3.09 -0.38", "P 3.07 0.09 1.63", "P -3.13 0.17 -1.72", "P 1.05 -2.95 1.79", "P -2.17 -2.88 0.03", "P -3.08 0.19 2.02", "P 1.06 -2.95 -1.97", "P -0.04 -0.01 -3.73", "P 3.08 0.11 -2.16", "P -0.32 3.03 2.26", "P -0.04 -0.02 3.80"]}, "in_the_perfect_crystal": {"nearest_atoms": "4 Ga at 2.05–2.06 Å", "ang_off_its_site": 0.0, "host_atoms_that_moved_over_0.3_bonds": 0, "Lowdin_charge_e": -0.72, "moment_added_to_the_cell_muB": 0.0, "relaxation_volume_from_the_cell's_pressure_ang3": -21.8, "atoms": ["N 0.00 0.00 0.00", "Ga 1.94 0.68 0.00", "Ga 0.00 -2.05 0.00", "Ga -0.97 0.68 1.68", "Ga -0.97 0.68 -1.68", "P 1.09 -3.07 -1.89", "P 1.09 -3.07 1.89", "P 3.26 0.00 1.89", "P 3.26 0.00 -1.89", "P -3.26 0.00 1.88", "P -3.26 0.00 -1.88", "P -1.08 3.07 1.88", "P -1.08 3.07 -1.88", "P -2.17 -3.07 0.00", "P 2.17 3.07 0.00", "P 0.00 0.00 3.78", "P 0.00 0.00 -3.78"]}}, "run_times": ["r²SCAN relaxation of the host alone in the dipole's cell, with a search for lower electronic states, in our DFT code (576 atoms): 45 s on one H100.", "a search of a defect's sites and shapes, with the learned potential PET-MAD, 2 runs (576 atoms): 265 to 307 s each on 16 vCPUs (AMD EPYC, AMD EPYC 9755).", "r²SCAN relaxation of the defect in the dipole's cell, with a search for lower electronic states, in our DFT code, 26 runs (576 atoms): 43 to 262 s each on one H100.", "relaxations with a learned potential, and not DFT, 8 runs (576 atoms): 5 to 11 s each on one shared H100.", "r²SCAN relaxation of the host after the guest has left, in the dipole's cell, with a search for lower electronic states, in our DFT code, 4 runs (576 atoms): 57 to 64 s each on one H100.", "HSE06 single point of the defect in the dipole's cell, with a search for lower electronic states, in our DFT code, 2 runs (576 atoms): 95 to 99 s each on one H100.", "HSE06 single point of the host alone in the dipole's cell, with a search for lower electronic states, in our DFT code (576 atoms): 85 s on one H100.", "r²SCAN relaxation of carriers that the clean core traps, in the dipole's cell, with a search for lower electronic states, in our DFT code, 8 runs (576 atoms): 46 to 149 s each on one H100.", "HSE06 single point of carriers that the clean core traps, in the dipole's cell, with a search for lower electronic states, in our DFT code, 2 runs (576 atoms): 87 to 97 s each on one H100.", "dielectric-dependent r²SCAN hybrid single point of the defect in the dipole's cell, with a search for lower electronic states, in our DFT code (576 atoms): 119 s on one H100.", "dielectric-dependent r²SCAN hybrid single point of the host alone in the dipole's cell, with a search for lower electronic states, in our DFT code (576 atoms): 116 s on one H100.", "r²SCAN relaxation of the host alone in the perfect supercell, with a search for lower electronic states, in our DFT code (576 atoms): 35 s on one H200.", "r²SCAN relaxation of the defect in the perfect supercell, with a search for lower electronic states, in our DFT code, 5 runs (576 atoms): 45 to 160 s each on one H100.", "HSE06 single point of the defect in the perfect supercell, with a search for lower electronic states, in our DFT code, 3 runs (576 atoms): 93 to 228 s each on one H100.", "HSE06 single point of the host alone in the perfect supercell, with a search for lower electronic states, in our DFT code (576 atoms): 79 s on one H200.", "dielectric-dependent r²SCAN hybrid single point of the defect in the perfect supercell, with a search for lower electronic states, in our DFT code (576 atoms): 127 s on one H100.", "dielectric-dependent r²SCAN hybrid single point of the host alone in the perfect supercell, with a search for lower electronic states, in our DFT code (576 atoms): 112 s on one H200."]}